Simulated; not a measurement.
{"material": "Mo on CdSe(10-10)", "family": "semiconductors under one contact", "design": {"semiconductor": "CdSe", "face": "(10-10)", "contact": "Mo"}, "name": "Mo on CdSe(10-10)", "semiconductor": "CdSe", "semiconductor_face": "(10-10)", "contact": "Mo", "contact_structure": "bcc", "contact_space_group": "Im-3m", "spin": "none, so any magnetic order is left out", "terminating_element": null, "segregated_element": null, "method": "Periodic cells of alternating semiconductor and contact, each with two interfaces and its own orientation of the contact, which takes the strain. The learned potential PET-MAD chose each cell's endings and arrangement. Our DFT code then relaxed all but the semiconductor's middle in r²SCAN (PAW, 480 eV). A barrier joins r²SCAN's Fermi level to the bulk's HSE06 band edges through the electrostatic potential in that middle, with spin–orbit coupling in the valence edge. It and the interface energy are means of the cell's two interfaces. The interface energy is against the bulk semiconductor and the strained contact, whose strain energy is the learned potential's, at the chemical potentials given, which are in the middle of any range that is left free, and against the pure element for any added atoms. That with no reservoir has each cell at the potentials that favour it least, of those that the two crystals allow. A relaxation has settled once its forces are under 0.12 eV/Å and the next step promises under 0.03 eV, or once they are under 0.35 eV/Å and two steps have gained under 0.03 eV.", "check_against_measurements": {"summary": "The calculated electron barriers were compared with 84 published values, for cleanly laid metals and a few silicides on 16 semiconductors, and their difference between two semiconductors under one contact was 0.42 eV off (root mean square), or 0.38 eV without two partly finished cases. Diamond, SiC, GaN and ZnO were then set aside, as their barriers had been 0.6 to 1.2 eV off in separate checks of changing the contact, and on the other eleven it was 0.30 eV off, against 0.58 eV for predicting none, with barriers that were 0.16 eV too low on average, and nearly 0.4 eV on ZnS, ZnTe and CdTe. The difference between two contacts on one III–V crystal was worse than predicting none, and so was that between two nitrides or other such compounds on Si or Ge. On Ge, counting a later comparison, six of the seven contacts that were calculated under 0.35 eV measure 0.49 to 0.60. The ordered alloys, InAs, GaSb, AlSb, AlP, BP, BAs, BeTe, CdSe, the polar faces of CdS, compound contacts on any of these but Si and Ge, hole barriers, interface energies and the effect of changing the face are unchecked.", "properties": {"electron barrier": {"bar": "missed, with an error in a change of 0.42 eV, against a bar of 0.40 and 1.50 for predicting no change, once two partly finished cases are counted", "least_change_taken_as_resolved": "0.45 eV"}}, "failed": {"a barrier's change between two contacts on one III–V crystal": "an error in a change of 0.22 eV, against a bar of 0.40 and 0.17 for predicting no change", "a barrier's change between two nitrides or other such compounds on Si or Ge": "an error in a change of 0.36 eV, against a bar of 0.40 and 0.26 for predicting no change"}}, "notes": ["with one cell, the barrier is that of the arrangement found, and another search could give a different one", "every interface is clean and at 0 K; the search lets the outer 3 to 4 Å of each crystal mix, which for a reactive metal can take up most or all of the contact, as that may be only 11 Å thick", "the search is short and can miss the lowest arrangement, and the barriers have no image lowering or band bending", "the k-mesh is shifted to leave out the zone's centre, so states at a band's very edge aren't sampled; a negative barrier means that the Fermi level lies in the band, and its size is rough", "VASP supplied the band edges' small steps from the k-mesh to the true extrema, and the spin–orbit shift"], "caution": "Some of these results are doubtful; see the notes after them.", "electron_barrier_eV": -0.43, "hole_barrier_eV": 1.84, "hse06_band_gap_eV": 1.41, "interface_energy_J_per_m2": 1.16, "interface_energy_with_no_reservoir_J_per_m2": 1.62, "values_are": "means over the cells", "cells_without_a_result": 0, "barrier_standard_error_eV": 0.14, "barrier_standard_error_is": "from the difference between a cell's two interfaces", "chemical_potentials_against_the_elements_eV": {"Cd": -0.76, "Se": -0.76, "Mo": 0.0}, "cells": [{"contact_face": "(110)", "contact_strains_percent": [1.6, -0.3], "area_angstrom2": 92.4, "formula": "Cd35Mo78Se42", "electron_barrier_eV": -0.43, "hole_barrier_eV": 1.84, "interface_energy_J_per_m2": 1.16, "rough_electron_barriers_at_the_semiconductors_upper_and_lower_faces_from_the_field_in_its_middle_eV": [-0.57, -0.28], "depth_of_the_deepest_atom_whose_bonding_differs_from_the_bulks_angstrom": 3.9, "k_mesh": [4, 2, 1], "largest_force_eV_per_angstrom": 0.184, "relaxation_settled": true, "thickest_mixed_layer_angstrom": 0.0, "contact_atoms": 78, "contact_atoms_over_3.6_angstrom_from_the_semiconductors": 52, "structure_from_the_learned_potential": {"lattice_angstrom": [[4.346, 7.089, 0.0], [-8.692, 7.089, 0.0], [1.079, -3.46, 36.954]], "species": ["Mo", "Mo", "Mo", "Mo", "Mo", "Mo", "Mo", "Mo", "Mo", "Mo", "Mo", "Mo", "Mo", "Mo", "Mo", "Mo", "Mo", "Mo", "Mo", "Mo", "Mo", "Mo", "Mo", "Mo", "Mo", "Mo", "Se", "Se", "Se", "Se", "Se", "Se", "Cd", "Cd", "Se", "Cd", "Cd", "Se", "Se", "Cd", "Cd", "Se", "Cd", "Se", "Cd", "Se", "Cd", "Se", "Cd", "Se", "Cd", "Se", "Cd", "Se", "Cd", "Se", "Cd", "Se", "Cd", "Se", "Cd", "Se", "Cd", "Se", "Cd", "Se", "Cd", "Se", "Cd", "Se", "Cd", "Se", "Cd", "Se", "Cd", "Se", "Cd", "Se", "Cd", "Se", "Cd", "Se", "Cd", "Se", "Cd", "Se", "Cd", "Se", "Se", "Se", "Se", "Cd", "Cd", "Cd", "Cd", "Cd", "Cd", "Se", "Se", "Se", "Se", "Se", "Se", "Mo", "Mo", "Mo", "Mo", "Mo", "Mo", "Mo", "Mo", "Mo", "Mo", "Mo", "Mo", "Mo", "Mo", "Mo", "Mo", "Mo", "Mo", "Mo", "Mo", "Mo", "Mo", "Mo", "Mo", "Mo", "Mo", "Mo", "Mo", "Mo", "Mo", "Mo", "Mo", "Mo", "Mo", "Mo", "Mo", "Mo", "Mo", "Mo", "Mo", "Mo", "Mo", "Mo", "Mo", "Mo", "Mo", "Mo", "Mo", "Mo", "Mo", "Mo", "Mo"], "cartesian_positions_angstrom": [[-3.161, 3.413, -15.204], [-1.548, 11.0, -15.196], [-3.554, 6.121, -15.155], [-0.526, 2.893, -15.164], [-4.18, 11.532, -15.147], [-1.142, 8.3, -15.133], [-6.507, 9.346, -15.128], [-0.185, 0.129, -15.133], [1.817, 5.076, -15.114], [-3.862, 8.825, -15.12], [-6.227, 6.652, -15.115], [-0.842, 5.575, -15.109], [1.516, 7.769, -15.113], [-4.714, 4.921, -13.071], [0.02, 9.472, -13.042], [-5.374, 10.506, -13.031], [-7.771, 8.377, -13.028], [-2.348, 7.211, -13.017], [0.698, 3.897, -13.02], [3.056, 6.07, -12.986], [-1.715, 1.802, -12.971], [-3.012, 12.651, -12.95], [-2.034, 4.514, -12.881], [-2.704, 9.862, -12.864], [0.29, 6.749, -12.691], [-4.998, 7.674, -12.686], [-3.604, 5.994, -11.097], [-1.111, 8.36, -11.066], [-0.394, 4.893, -10.985], [-6.955, 7.184, -10.961], [2.21, 7.41, -10.948], [-4.353, 9.453, -10.926], [-1.814, 11.33, -10.595], [2.358, 4.338, -10.568], [-2.224, 4.144, -8.284], [2.164, 7.085, -8.109], [-6.545, 7.054, -8.13], [-2.092, 11.498, -8.05], [2.169, 4.435, -8.004], [-2.22, 6.647, -7.77], [0.094, 10.568, -6.825], [-0.057, 7.902, -6.95], [-4.308, 10.624, -6.879], [-4.353, 7.955, -6.964], [-0.115, 3.556, -6.877], [-0.001, 0.883, -6.938], [0.0, 7.088, -4.391], [0.0, 4.424, -4.391], [-4.346, 7.088, -4.391], [-4.346, 4.424, -4.391], [-4.346, 14.177, -4.391], [-4.346, 11.513, -4.391], [-2.173, 3.544, -3.136], [2.173, 7.968, -3.136], [-2.173, 10.633, -3.136], [-2.173, 7.968, -3.136], [-6.519, 10.633, -3.136], [-6.519, 7.968, -3.136], [2.173, 7.088, -0.627], [2.173, 4.424, -0.627], [-2.173, 7.088, -0.627], [-2.173, 4.424, -0.627], [-6.519, 7.088, -0.627], [-2.173, 11.513, -0.627], [0.0, 3.544, 0.627], [0.0, 0.879, 0.627], [0.0, 10.633, 0.627], [0.0, 7.968, 0.627], [-4.346, 10.633, 0.627], [-4.346, 7.968, 0.627], [-4.346, 14.177, 3.136], [-4.346, 11.513, 3.136], [0.0, 7.088, 3.136], [0.0, 4.424, 3.136], [-4.346, 7.088, 3.136], [-4.346, 4.424, 3.136], [-6.519, 10.633, 4.391], [-6.519, 7.968, 4.391], [-2.173, 3.544, 4.391], [2.173, 7.968, 4.391], [-2.173, 10.633, 4.391], [-2.173, 7.968, 4.391], [-6.546, 6.956, 6.803], [-2.251, 11.415, 6.999], [2.158, 7.025, 6.812], [2.141, 4.383, 6.973], [-2.067, 7.105, 6.88], [-2.118, 4.461, 6.937], [-0.012, 0.776, 8.036], [-4.358, 7.834, 8.009], [0.096, 8.09, 8.08], [-0.014, 3.401, 8.125], [-4.315, 3.644, 8.112], [-4.431, 10.488, 8.234], [0.991, 7.844, 10.517], [3.779, 7.341, 10.534], [-4.726, 7.416, 10.516], [-2.776, 12.665, 10.859], [-0.527, 3.232, 10.901], [-5.488, 10.337, 10.901], [-2.293, 9.485, 10.928], [-3.899, 4.19, 10.997], [-1.467, 6.389, 11.106], [-3.496, 10.866, 12.634], [-2.426, 2.707, 12.743], [-5.448, 5.841, 12.817], [-0.112, 4.854, 12.844], [-3.038, 8.013, 12.851], [-0.776, 10.136, 12.879], [-5.742, 8.676, 12.91], [2.242, 7.056, 12.975], [0.317, 2.072, 12.982], [2.497, 4.411, 12.99], [-3.801, 13.613, 12.999], [-2.826, 5.367, 13.01], [-0.363, 7.566, 13.049], [-4.624, 9.727, 15.037], [-1.26, 3.746, 15.057], [-2.262, 11.899, 15.048], [1.406, 3.226, 15.099], [-0.937, 1.062, 15.105], [-4.931, 12.458, 15.099], [-1.996, 9.198, 15.088], [-6.922, 7.53, 15.106], [-4.298, 7.0, 15.108], [-3.954, 4.273, 15.13], [0.764, 8.698, 15.153], [1.066, 5.953, 15.171], [-1.581, 6.481, 15.152], [-3.114, 8.115, 17.332], [-3.439, 10.84, 17.336], [-0.103, 4.835, 17.355], [-0.449, 7.58, 17.355], [-0.78, 10.3, 17.344], [-5.448, 5.925, 17.33], [-5.773, 8.666, 17.324], [2.588, 4.288, 17.347], [2.25, 7.02, 17.349], [-2.442, 2.656, 17.349], [-2.78, 5.37, 17.344], [-3.767, 13.569, 17.331], [0.242, 2.124, 17.342], [-1.948, 9.212, 19.58], [-2.274, 11.929, 19.568], [1.078, 5.921, 19.569], [0.731, 8.672, 19.571], [-3.946, 4.295, 19.566], [-4.282, 7.02, 19.583], [-4.614, 9.745, 19.574], [-4.941, 12.468, 19.572], [-0.935, 1.037, 19.575], [-1.266, 3.752, 19.579], [-1.603, 6.466, 19.581], [-6.947, 7.569, 19.58], [1.405, 3.204, 19.571]]}, "structure_relaxed_in_r2scan": {"lattice_angstrom": [[4.346, 7.089, 0.0], [-8.692, 7.089, 0.0], [1.083, -3.469, 36.886]], "species": ["Mo", "Mo", "Mo", "Mo", "Mo", "Mo", "Mo", "Mo", "Mo", "Mo", "Mo", "Mo", "Mo", "Mo", "Mo", "Mo", "Mo", "Mo", "Mo", "Mo", "Mo", "Mo", "Mo", "Mo", "Mo", "Mo", "Se", "Se", "Se", "Se", "Se", "Se", "Cd", "Cd", "Se", "Cd", "Cd", "Se", "Se", "Cd", "Cd", "Se", "Cd", "Se", "Cd", "Se", "Cd", "Se", "Cd", "Se", "Cd", "Se", "Cd", "Se", "Cd", "Se", "Cd", "Se", "Cd", "Se", "Cd", "Se", "Cd", "Se", "Cd", "Se", "Cd", "Se", "Cd", "Se", "Cd", "Se", "Cd", "Se", "Cd", "Se", "Cd", "Se", "Cd", "Se", "Cd", "Se", "Cd", "Se", "Cd", "Se", "Cd", "Se", "Se", "Se", "Se", "Cd", "Cd", "Cd", "Cd", "Cd", "Cd", "Se", "Se", "Se", "Se", "Se", "Se", "Mo", "Mo", "Mo", "Mo", "Mo", "Mo", "Mo", "Mo", "Mo", "Mo", "Mo", "Mo", "Mo", "Mo", "Mo", "Mo", "Mo", "Mo", "Mo", "Mo", "Mo", "Mo", "Mo", "Mo", "Mo", "Mo", "Mo", "Mo", "Mo", "Mo", "Mo", "Mo", "Mo", "Mo", "Mo", "Mo", "Mo", "Mo", "Mo", "Mo", "Mo", "Mo", "Mo", "Mo", "Mo", "Mo", "Mo", "Mo", "Mo", "Mo", "Mo", "Mo"], "cartesian_positions_angstrom": [[-3.159, 3.434, -15.197], [-1.549, 11.009, -15.174], [-3.55, 6.126, -15.164], [-0.527, 2.906, -15.136], [-4.178, 11.544, -15.114], [-1.134, 8.321, -15.132], [-6.491, 9.364, -15.097], [-0.177, 0.143, -15.11], [1.805, 5.09, -15.078], [-3.842, 8.829, -15.086], [-6.221, 6.652, -15.101], [-0.858, 5.594, -15.075], [1.51, 7.797, -15.095], [-4.666, 4.955, -13.061], [-0.0, 9.478, -13.023], [-5.382, 10.533, -12.983], [-7.754, 8.397, -13.001], [-2.352, 7.168, -12.983], [0.704, 3.907, -12.984], [3.069, 6.094, -12.964], [-1.728, 1.799, -12.961], [-3.002, 12.701, -12.941], [-2.028, 4.519, -12.854], [-2.699, 9.86, -12.869], [0.309, 6.726, -12.711], [-5.018, 7.738, -12.69], [-3.603, 6.047, -11.038], [-1.112, 8.339, -11.044], [-0.384, 4.882, -10.945], [-6.963, 7.214, -10.918], [2.247, 7.415, -10.912], [-4.337, 9.477, -10.909], [-1.752, 11.329, -10.613], [2.328, 4.311, -10.514], [-2.23, 4.121, -8.257], [2.155, 7.132, -8.125], [-6.536, 7.095, -8.151], [-2.093, 11.53, -8.047], [2.188, 4.47, -7.93], [-2.233, 6.685, -8.016], [0.065, 10.552, -6.842], [-0.099, 7.885, -6.954], [-4.283, 10.598, -6.902], [-4.324, 7.94, -6.96], [-0.1, 3.564, -6.899], [0.003, 0.894, -6.913], [0.0, 7.088, -4.391], [0.0, 4.424, -4.391], [-4.346, 7.088, -4.391], [-4.346, 4.424, -4.391], [-4.346, 14.177, -4.391], [-4.346, 11.513, -4.391], [-2.173, 3.544, -3.136], [2.173, 7.968, -3.136], [-2.173, 10.633, -3.136], [-2.173, 7.968, -3.136], [-6.519, 10.633, -3.136], [-6.519, 7.968, -3.136], [2.173, 7.088, -0.627], [2.173, 4.424, -0.627], [-2.173, 7.088, -0.627], [-2.173, 4.424, -0.627], [-6.519, 7.088, -0.627], [-2.173, 11.513, -0.627], [0.0, 3.544, 0.627], [0.0, 0.879, 0.627], [0.0, 10.633, 0.627], [0.0, 7.968, 0.627], [-4.346, 10.633, 0.627], [-4.346, 7.968, 0.627], [-4.346, 14.177, 3.136], [-4.346, 11.513, 3.136], [0.0, 7.088, 3.136], [0.0, 4.424, 3.136], [-4.346, 7.088, 3.136], [-4.346, 4.424, 3.136], [-6.519, 10.633, 4.391], [-6.519, 7.968, 4.391], [-2.173, 3.544, 4.391], [2.173, 7.968, 4.391], [-2.173, 10.633, 4.391], [-2.173, 7.968, 4.391], [-6.543, 6.942, 6.825], [-2.26, 11.398, 6.986], [2.155, 7.0, 6.822], [2.148, 4.358, 6.967], [-2.097, 7.108, 6.914], [-2.154, 4.458, 6.919], [-0.012, 0.784, 7.987], [-4.377, 7.839, 8.031], [0.09, 8.058, 8.06], [-0.04, 3.416, 8.122], [-4.341, 3.618, 8.163], [-4.418, 10.511, 8.323], [0.974, 7.845, 10.53], [3.749, 7.316, 10.497], [-4.667, 7.365, 10.563], [-2.76, 12.685, 10.879], [-0.46, 3.231, 10.887], [-5.455, 10.382, 10.923], [-2.287, 9.509, 10.926], [-3.779, 4.052, 10.928], [-1.459, 6.403, 11.091], [-3.463, 10.911, 12.662], [-2.418, 2.644, 12.731], [-5.484, 5.88, 12.898], [-0.117, 4.816, 12.855], [-3.019, 8.037, 12.859], [-0.76, 10.182, 12.841], [-5.739, 8.715, 12.932], [2.277, 7.061, 12.958], [0.329, 2.085, 12.986], [2.48, 4.455, 12.992], [-3.81, 13.644, 12.995], [-2.892, 5.376, 12.952], [-0.388, 7.548, 13.076], [-4.625, 9.727, 15.048], [-1.264, 3.78, 15.048], [-2.251, 11.896, 15.068], [1.402, 3.23, 15.108], [-0.94, 1.062, 15.114], [-4.925, 12.459, 15.085], [-1.998, 9.194, 15.094], [-6.931, 7.54, 15.116], [-4.277, 7.0, 15.105], [-3.956, 4.261, 15.127], [0.758, 8.701, 15.147], [1.052, 5.972, 15.171], [-1.595, 6.486, 15.162], [-3.122, 8.123, 17.32], [-3.444, 10.84, 17.313], [-0.091, 4.844, 17.335], [-0.444, 7.585, 17.348], [-0.772, 10.298, 17.326], [-5.459, 5.937, 17.325], [-5.773, 8.669, 17.32], [2.583, 4.298, 17.322], [2.26, 7.016, 17.335], [-2.434, 2.662, 17.326], [-2.784, 5.386, 17.323], [-3.761, 13.577, 17.311], [0.246, 2.12, 17.318], [-1.951, 9.216, 19.539], [-2.273, 11.934, 19.552], [1.081, 5.928, 19.547], [0.725, 8.661, 19.536], [-3.954, 4.301, 19.54], [-4.286, 7.031, 19.56], [-4.614, 9.76, 19.559], [-4.928, 12.465, 19.538], [-0.926, 1.029, 19.541], [-1.262, 3.752, 19.551], [-1.609, 6.471, 19.554], [-6.949, 7.57, 19.565], [1.415, 3.202, 19.553]]}}], "notes_on_the_results": {"notes": ["in cell 1 the two interfaces together are rich in the semiconductor's anions, as the search could choose among a face's endings and add atoms; a real contact with fewer to draw on could have another barrier", "at electron barriers under 0.16 eV the Fermi level is inside r²SCAN's own conduction band, whose electrons may hold the barrier up", "the search could add or remove atoms at the chemical potentials given, as if from a reservoir, and the interface energy includes what that gained; had the two crystals been their only source, with pure elements left over, the same cells would give 1.62 J/m², or less if those elements reacted in turn", "the calculated gap is 0.2 to 0.4 eV narrower than the measured one"]}, "run_times": ["structure search with the learned potential PET-MAD, 2 runs (155 to 156 atoms): 760 to 800 s each on 16 vCPUs (AMD EPYC).", "r²SCAN relaxation in our DFT code (155 atoms): 576 s on 16 vCPUs (AMD EPYC).", "r²SCAN single point in our DFT code (155 atoms): 363 s on 60 vCPUs (AMD EPYC)."]}